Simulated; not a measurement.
{"formula": "Ba3P4", "space_group": "Fdd2", "property": "band gap under pressure", "method": {"name": "r²SCAN+rVV10, from cells of slightly less and more volume with the shape and atoms relaxed, at 0 K", "program": "dft", "known_error": "In our tests of r²SCAN on nine mostly stiff crystals without moments, the gap's dE/d ln V was on average 1.0 eV from the measured one and its dE/dP 7 meV per GPa, though a soft crystal's error per GPa can be many times that."}, "caution": "Some of these results are doubtful; see the notes after them.", "structure": {"cell": {"a": 14.838, "b": 18.179, "c": 6.19}, "sites": [["Ba", "8a", 0, 0, 0], ["Ba", "16b", 0.0055, 0.1692, 0.4922], ["P", "16b", 0.0778, 0.4968, 0.0068], ["P", "16b", 0.097, 0.1729, 0.98]], "relaxed_in": "r²SCAN+rVV10", "starting_structure": "a measured one from the Crystallography Open Database"}, "values": {"gap_slope_with_pressure_meV_per_GPa": -24.2, "gap_slope_with_log_volume_eV": 0.96, "least_direct_gap_slope_with_log_volume_eV": 0.96, "hydrostatic_bulk_modulus_GPa": 39.5}, "ground_state": {"method": "r²SCAN+rVV10", "program": "dft", "energy_above_hull_meV_per_atom": 0, "band_gap_eV": 0.65, "magnetic_order": "none"}, "notes_on_the_results": {"notes": ["With 2% less and more volume (steps of 0.02 in ln V), and the shape and atoms relaxed, the pressure changes by +0.82 and −0.75 GPa, which is a bulk modulus of 39.5 GPa. Each 1% of volume changes a by 0.35%, b by 0.41% and c by 0.24%.", "The r²SCAN+rVV10 gap changes by −19 meV when squeezed and by +19 meV when stretched, so dE/d ln V is 0.96 eV and dE/dP is −24.2 meV per GPa.", "The gap stays direct, so the least direct gap has nearly the same slope.", "A slope of under 1 eV in the volume is within the method's error, so even its sign is unsure.", "The remaining notes are on the crystal's structure and ground state.", "At its size, the gap in r²SCAN+rVV10 is typically 20 to 40% too narrow, by our tests, and can be under half the real one."]}, "run_times": {"this_property": ["r²SCAN+rVV10 relaxation in a fixed cell, 8 runs (14 atoms, 96 k-points): from 13 s (3 steps) to 23 s (4 steps) on 16 vCPUs (AMD EPYC), summing to 2.4 min.", "r²SCAN+rVV10 single point with band energies, 3 runs (14 atoms, 75 k-points, bands at 24 k-points): 9 to 11 s each on 16 vCPUs (AMD EPYC), summing to 30 s.", "Together these used 47 vCPU-minutes."]}}